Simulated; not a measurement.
{"formula": "PbSc2S4", "space_group": "Pnma", "property": "spin–orbit splittings at the band edges", "method": {"name": "r²SCAN with spin–orbit coupling", "program": "dft", "known_error": "In our tests on 11 semiconductors with no atom heavier than tellurium, r²SCAN's split-off energies were typically 5% under the measured ones (in Carrier and Wei, arXiv:cond-mat/0403409), while its gaps are usually too narrow, and its spin splittings have had only one test against measurement (Sakano et al., arXiv:1205.3005)."}, "notes": ["The bands, and so the gap, were made self-consistent with spin–orbit coupling, with no atom moved.", "The crystal has an inversion, which with time reversal keeps every level twofold, so no band's spins are split.", "Coordinates of k are in the reciprocal axes of the conventional cell.", "The remaining notes are on the crystal's structure and ground state.", "Without spin–orbit coupling, the gap in r²SCAN of a compound of Pb, Bi or Po can be far wider than the real one, as it is in PbTe and Bi₂Te₃.", "With spin–orbit coupling a gap in r²SCAN is usually too narrow, so it needn't be nearer the real one than the gap without."], "structure": {"cell": {"a": 11.753, "b": 3.768, "c": 13.714}, "sites": [["Pb", "4c", 0.2431, 0.25, 0.1705], ["Sc", "4c", 0.0572, 0.25, 0.3885], ["Sc", "4c", 0.083, 0.25, 0.9038], ["S", "4c", 0.0874, 0.25, 0.5725], ["S", "4c", 0.2975, 0.25, 0.8422], ["S", "4c", 0.3789, 0.25, 0.5294], ["S", "4c", 0.4664, 0.25, 0.2841]], "relaxed_in": "r²SCAN", "starting_structure": "a measured one from the Crystallography Open Database"}, "values": {"r²SCAN_gap_without_the_coupling_eV": 1.91, "r²SCAN_gap_with_the_coupling_eV": 1.74, "valence_top_at": "Γ", "conduction_bottom_at": "near k = (0, 0.5, 0.08)", "valence_spin_splitting_meV": 0, "valence_spin_splitting_coefficient_α_eV_Å": 0, "conduction_spin_splitting_meV": 0, "conduction_spin_splitting_coefficient_α_eV_Å": 0}, "ground_state": {"method": "r²SCAN", "program": "dft", "energy_above_hull_meV_per_atom": 0, "magnetic_order": "none"}, "notes_on_the_results": {"notes": ["Without the coupling, neither edge is a threefold level that lies clear of the other bands, so no split-off energy is given."]}, "run_times": {"this_property": ["r²SCAN+SOC single point with band energies (28 atoms, 20 k-points, with a search for the band edges over many further k-points): 47 s on 16 vCPUs (AMD EPYC)."]}}